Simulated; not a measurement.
{"formula": "Fe2RuIr6", "space_group": "P-1", "property": "orbital make-up of the electronic states", "method": {"name": "r²SCAN, with Löwdin's projections of the states", "program": "our DFT code", "known_error": "In our tests on 61 crystals, our DFT code and VASP agreed within 0.05 eV on a centre and 1 point on a share nine times in ten, but another choice of orbitals often changes a share by 10 to 60% of itself, and typically moves a centre by 0.1 eV, or by 0.3 for an early metal's d and 0.7 for a metal's p."}, "notes": ["Our DFT code projects the states on free atoms' orbitals, made orthogonal by Löwdin's method, and our own script averages over energy, so counts and shares are approximate.", "A shell's centre is the mean energy of the middle 80% of its filled states, over all its element's atoms, and its marks are the means around their 10% and 90% points. Its count includes its share of the bonds, so a formally empty shell has one too.", "Energies are from the Fermi level, and states are counted down to −12 eV. A shell may have gaps between its marks, so its centre is a mean and needn't be a level. Weight in a distant band can pull a mark far out, and the centre too.", "Densities of states are of both spins, and are converged to about 5%, except beside narrow peaks and in dips. Those at the Fermi level are averaged over about 0.1 eV, so beside a steep edge they take in its tail.", "The rest of the states lies in shells that aren't named, such as most elements' outer s, or in no orbital, as between the atoms. Most metals' empty p shells aren't projected on, so their neighbours' counts and shares take in part of that weight.", "These states are calculated without spin–orbit coupling, which would split Ir 5d.", "The remaining notes are on the crystal's structure and ground state.", "r²SCAN puts the magnetic metals Cr, Fe and Co too low in energy beside many of their compounds, so one that has been made can seem unstable, most of all where that element is among its competing phases.", "r²SCAN can give a metal moments that are too large, or that the real one lacks, and can choose the wrong order."], "values": {"filled_shells": {"Fe 3d": {"electrons_per_atom": 6.6, "centre_eV": -3.3, "lower_mark_eV": -5.7, "upper_mark_eV": -0.8}, "Ru 4d": {"electrons_per_atom": 7.3, "centre_eV": -3.18, "lower_mark_eV": -6.4, "upper_mark_eV": -0.7}, "Ir 5d": {"electrons_per_atom": 7.9, "centre_eV": -3.89, "lower_mark_eV": -6.6, "upper_mark_eV": -0.9}}, "states_at_the_fermi_level_per_eV_per_atom": 0.96, "mean_states_per_eV_per_atom_in_ranges_from_the_fermi_level": {"−1.5 to 0 eV": 0.96, "−0.3 to 0 eV": 0.93, "0 to 0.3 eV": 0.93, "0 to 1.5 eV": 1.03}, "shares_at_the_fermi_level_percent": {"Ir 5d": 65, "Fe 3d": 17, "Ru 4d": 12, "the rest": 6}, "states_at_the_fermi_level_per_eV_per_atom_of_its_element": {"Fe 3d": 0.72, "Ru 4d": 1.02, "Ir 5d": 0.93}}, "structure": {"cell": {"a": 4.68, "b": 4.663, "c": 6.726, "alpha": 76.4, "beta": 83.27, "gamma": 59.99}, "sites": [["Fe", "2i", 0.3317, 0.5587, 0.3329], ["Ru", "1a", 0, 0, 0], ["Ir", "2i", 0.0019, 0.7768, 0.6644], ["Ir", "2i", 0.3343, 0.3357, 0.9942], ["Ir", "2i", 0.3372, 0.1118, 0.6656]], "relaxed_in": "r²SCAN", "starting_structure": "a calculated one from the Alexandria database"}, "ground_state": {"method": "r²SCAN", "program": "our DFT code", "energy_above_hull_meV_per_atom": 74, "magnetic_order": "antiferromagnetic"}, "repeats": [{"of": "the analysis of the shells", "report": ["VASP has no result, since this run didn't finish."]}, {"of": "the analysis of the Fermi level", "report": ["VASP has no result, since this run didn't finish."]}], "notes_on_the_results": {"notes": ["Within 1.5 eV of the Fermi level the density of states, per eV and atom and averaged over about 0.1 eV, is highest (1.46) at the upper end of that range. Within 1.5 eV of the Fermi level it is lowest (0.84) at −0.60 eV."]}, "run_times": {"this_property": ["Our DFT code, r²SCAN single point with density of states (18 atoms, 243 k-points, 1,280-point k-mesh for the density of states, spin-polarised): 4.4 min on 16 vCPUs (AMD EPYC)."]}}